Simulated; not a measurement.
{"formula": "Ca4MgRh", "space_group": "C2/c", "property": "surface energy and work function", "of": {"face": "(0 0 1)", "terminations": ["Mg (out of MgRh), with Ca at 0.70 Å beneath it as cut", "Rh (out of MgRh), with Ca at 0.70 Å beneath it as cut"]}, "method": {"name": "r²SCAN on a slab", "program": "dft", "known_error": "In our r²SCAN tests, work functions were 0.2 eV too low on average and up to 0.7 (37 faces of 16 crystals), and five elements' mean surface energies within 21% of measurement; compounds' are untested."}, "notes": ["The surface stress is rough: in our test on one face of a metal, it went from 0.8 to 1.9 N/m with the mesh and the thickness.", "The cut shares one plane's atoms unevenly between the two sides, and a face that ends in a whole plane can have very different values.", "The cut breaks 14.2 Ca–Ca (3.62 to 3.96 Å), 11.1 Ca–Mg (3.41 to 3.82 Å), 6.3 Ca–Rh (2.86 to 3.08 Å) and 1.6 Rh–Rh (3.16 Å) bonds per nm², for the two new faces together.", "The slab's two sides differ, so its energy and stress are their means, and any pair of numbers is in the order of the terminations.", "The slab is bare and stoichiometric. A learned potential (PET-OMat) chose its cut and starting positions, from which r²SCAN relaxed it, with its middle held. A reconstruction may have been missed, and no other thickness was tried."], "structure": {"cell": {"a": 9.296, "b": 13.614, "c": 6.317, "beta": 109.39}, "sites": [["Ca", "8f", 0.1049, 0.1632, 0.0543], ["Ca", "8f", 0.2255, 0.4211, 0.3679], ["Mg", "4e", 0, 0.6252, 0.25], ["Rh", "4e", 0, 0.0006, 0.25]], "relaxed_in": "r²SCAN", "starting_structure": "a calculated one from the Alexandria database", "slab": {"atoms": 24, "thickness_A": 11.9, "surface_cell": {"a": 8.24, "b": 8.24, "gamma": 111.3}}}, "values": {"mean_surface_energy_J_per_m2": 0.7, "work_function_eV": [2.91, 2.91], "mean_tensile_surface_stress_averaged_over_directions_N_per_m": 0.3, "outer_atoms_move_out_from_slab_middle_A": [{"Mg": -0.42}, {"Rh": -0.61}]}, "ground_state": {"method": "r²SCAN", "program": "dft", "energy_above_hull_meV_per_atom": 29, "magnetic_order": "none"}, "notes_on_the_results": {"notes": ["Another cut of this face gives 0.7 J/m², as the mean of its two sides.", "Another cut of this face gives 0.73 J/m²."]}, "run_times": {"this_property": ["The learned potential PET-OMat, first guess at the structure, which DFT may not use (12 atoms): 12 s on 4 vCPUs (AMD EPYC).", "The learned potential PET-OMat, screening and relaxations of candidate slabs, 3 runs (at most 112 atoms): from 54 s (1 face) to 5.2 min (16 faces) on 16 vCPUs (AMD EPYC), summing to 7.0 min.", "r²SCAN relaxation in a fixed cell, 5 runs (24 atoms, cell with vacuum): from 39 s (24 k-points, 4 steps) to 2.0 min (25 k-points, 5 steps) on 16 vCPUs, summing to 6.0 min.", "r²SCAN single point, 8 runs: from 35 s (24 atoms, 49 k-points, cell with vacuum) to 91 s (24 atoms, 63 k-points, cell with vacuum) on 16 vCPUs, summing to 7.8 min.", "Together these used 5.6 vCPU-hours.", "These runs were for 5 cuts of its faces together."]}}